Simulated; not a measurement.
{"property": "migration barrier of a dopant or an impurity", "host": "ZnSe", "host_structure": "zinc-blende", "guest": "Li", "defect": "interstitial Li", "charge": 1, "unpaired_electrons": 0, "choice_of_charge": "Only this charge was tried. It needn't be the stable one at a given Fermi level.", "definition": "The highest point of the lowest path that was found on which the guest can travel without end in at least one direction, counted from the defect's lowest form (a form is a relaxed local minimum), at a fixed charge and spin. As for diffusion in equilibrium, the path needn't pass through that form, though a guest that starts there has to get out of it first. The guest may take a host atom's site while that atom stays beside it (within 3.3 Å for the lowest form, unless the path has a lower one, and about 4.7 Å on the way, or 0.3 Å more in the larger cell). It leaves out the energy to form the defect, and any trapping at others.", "method": "Plane-wave PAW DFT in our DFT code, on the host's r²SCAN lattice, with the supercell fixed and all atoms free. Forms were relaxed from many starts and joined by climbing-image elastic bands, in r²SCAN at 420 eV, in 64 sites with 2×2×2 k-points. The search then went on from its low forms and hops in 128 sites with one mean-value k-point. In all it took 43 relaxations and 10 bands in r²SCAN. r²SCAN's barrier is from single points on the deciding structures, at 520 eV with 2×2×2 k-points. HSE06's adds to each of those the change from r²SCAN to HSE06 in the 64-site cell, where both relaxed the forms and the bands. HSE06 had no search of its own. The barrier has no spin polarisation. Single points at 420 eV, with the searches' k-points, then tested the lowest form and the highest saddle against r²SCAN's triplet and, if that lay under 2.5 eV above, against a start with opposite spins. Warnings about magnetism can come from those. A charged cell has a uniform background, and no correction, which would nearly cancel in a barrier. There is no zero-point, thermal, spin–orbit or added dispersion term.", "known_errors": "Against measured barriers of interstitials, r²SCAN missed 13 in covalent semiconductors, mostly silicon, by 0.11 eV on average (at worst 0.75 too low); 5 of H, Li and He in TiO₂, SnO₂ and In₂O₃ by 0.42 eV on average (at worst 1.15 too low); and 10 loosely measured ones, most in nitrides, by 0.43 eV on average (at worst 1.15 too low). HSE06 did about as well. None was of a halogen or in HfO₂, ZrO₂ or Al₂O₃, and a measured barrier can include trapping or be along a harder direction. The search can miss a lower form or path. A second one, with other random starts and twice the effort, moved 3 of 97 barriers by over 0.1 eV. VASP, on the same structures, came within 0.02 eV of 18 r²SCAN barriers of closed-shell defects in hosts with a gap, on average, and 0.11 at worst.", "migration_barrier_eV": {"r2SCAN": 0.48, "HSE06": 0.48}, "r2SCAN_barrier_is_for_travel": "in all three dimensions", "directions": {"about": "These are r²SCAN's as relaxed, and those by extent count from form A. Directions and planes are in the conventional cell, and stand for their equivalents, which together may span more dimensions than one path does. All but the lowest had a lighter search, and so are upper bounds.", "r2SCAN_barriers_by_extent_of_travel_eV": {"in all three dimensions": 0.48}}, "path": {"about": "Structures and energies here are r²SCAN's as relaxed, before the final single points, and energies count from form A. A letter stands for all of a form's copies by symmetry, and a hop may be taken either way. Up to five of the lowest forms are listed, with those on the path. Other atoms than those named may lie well off their sites.", "forms": {"A": {"r2SCAN_energy_eV": 0.0, "is": "Li between the sites. Nearest to the guest are 4 Se at 2.47 to 2.48 Å and 6 Zn at 2.92 to 2.93 Å."}, "B": {"r2SCAN_energy_eV": 0.17, "is": "Li between the sites. Nearest to the guest are 4 Zn at 2.63 Å and 6 Se at 2.80 to 2.81 Å."}}, "hops": [{"hop": 1, "between": ["A", "B"], "largest_moves": "Li by 2.5 Å", "r2SCAN_energies_along_it_eV": [0.0, 0.25, 0.48, 0.39, 0.29, 0.18], "is_the_highest": true}], "a_sequence_of_hops_that_repeats": [1, 1], "at_the_highest_saddle": "Nearest to the guest are 3 Se at 2.38 to 2.39 Å and 3 Zn at 2.56 Å."}, "r2SCAN_as_relaxed_by_sites_in_the_supercell_eV": {"64": 0.48, "128": 0.48, "64, for the larger cell's form and saddle": 0.48}, "structures": {"about": "The cells are the host's r²SCAN ones. The atoms are those within 4.5 Å of the guest, in Å from it, as r²SCAN relaxed them. The saddle needn't lie beside the lowest form.", "space_group": "F-43m (216)", "conventional_cell_ang": [[5.666, 0.0, 0.0], [0.0, 5.666, 0.0], [0.0, 0.0, 5.666]], "supercell_ang": [[0.0, 11.332, 11.332], [11.332, 0.0, 11.332], [11.332, 11.332, 0.0]], "lowest_form": ["Li 0.00 0.00 0.00", "Se -1.42 -1.43 -1.43", "Se -1.42 1.43 1.43", "Se 1.44 -1.43 1.43", "Se 1.44 1.43 -1.43", "Zn -2.92 0.00 0.00", "Zn 0.01 0.00 -2.92", "Zn 0.01 -2.92 0.00", "Zn 0.01 2.92 0.00", "Zn 0.01 0.00 2.92", "Zn 2.93 0.00 0.00"], "highest_saddle": ["Li 0.00 0.00 0.00", "Se -2.16 -0.72 -0.72", "Se 0.72 2.16 -0.72", "Se 0.72 -0.72 2.16", "Zn 2.29 0.80 0.80", "Zn -0.80 -2.29 0.80", "Zn -0.80 0.80 -2.29", "Zn 2.10 -2.10 -2.10", "Se 0.69 -3.53 -0.68", "Se 0.69 -0.68 -3.53", "Se 3.54 -0.68 -0.68", "Se -2.12 2.12 2.12", "Zn -0.73 0.73 3.58", "Zn -0.73 3.58 0.73", "Zn -3.58 0.73 0.73"]}, "warnings_in_any_run_including_those_set_aside": {"cutoff_below_recommended": "The cutoff of 420 eV is below the recommended 500 eV.", "neb_end_point": "The first end point is at least 0.169 eV higher than another geometry on the same side of the energy maximum, so the barrier from this end point is underestimated.", "lost_moment": "An atom or the cell lost its initial magnetic moment."}, "run_times": ["a first look at one charge, with several r²SCAN relaxations side by side, in our DFT code (65 atoms): 633 s on 16 vCPUs (AMD EPYC).", "a stretch of the search, which is many r²SCAN relaxations and elastic bands, in our DFT code, 2 runs (65 to 129 atoms): 855 to 3,555 s each on 16 vCPUs (AMD EPYC).", "r²SCAN single point, in our DFT code, 2 runs (65 atoms): 67 s each on 16 vCPUs (AMD EPYC).", "r²SCAN single point, at the higher cutoff and on the finer mesh, in our DFT code, 3 runs (129 atoms): 202 to 212 s each on 16 vCPUs (AMD EPYC).", "relaxations in r²SCAN and then in HSE06, in our DFT code, 2 runs (65 atoms): 273 to 303 s each on 16 vCPUs (AMD EPYC).", "elastic bands in r²SCAN and then in HSE06, with their ends' relaxations, in our DFT code (65 atoms): 1,014 s on 16 vCPUs (AMD EPYC).", "HSE06 single point, in our DFT code (65 atoms): 238 s on 16 vCPUs (AMD EPYC).", "r²SCAN single points that test a closed shell against spin-polarised states, in our DFT code, 3 runs (65 to 129 atoms): 191 to 261 s each on 16 vCPUs (AMD EPYC)."]}